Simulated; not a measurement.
{"material": "amorphous La₀.₇Al₀.₃O₁.₅ on GaN", "family": "amorphous insulators on GaN and silicon carbide", "design": {"channel": "GaN", "host": "La", "guest": "Al", "share": 0.3, "nitrogen": 0}, "what": "one periodic stack of amorphous La₀.₇Al₀.₃O₁.₅ and GaN(0001), with two interfaces", "formula": "Al12Ga120La28H18N120O69", "method": "Quenched from the melt with the learned potential PET-MAD, and partly relaxed in r²SCAN with the channel's inner planes held. The barriers use this stack's line-up, HSE06 edges for the channel, and dielectric-dependent PBE0 edges for the vibrating glass. The channel is two mirrored halves, whose backs are capped with hydrogen and face each other across a gap.", "check_against_measurements": {"summary": "Barriers for holes were compared with 18 photoemission values from three groups, mostly of simple oxides on GaN. A change of insulator within one group's values was 0.63 eV off, against 1.03 eV for predicting no change, but among the metal oxides alone it was hardly better than predicting no change. Barriers for electrons failed the same check (1.6 eV off, no better than no change), and oxynitrides, the interface's own dipole and the other properties are unchecked.", "properties": {"barrier for holes": {"bar": "missed, with an error in a change of 0.63 eV, where 0.5 was allowed and predicting no change gives 1.03", "least_change_taken_as_resolved": "0.65 eV"}}, "failed": {"barrier for electrons": "an error in a change of 1.63 eV, against a bar of 0.50 and 1.60 for predicting no change"}}, "known_limit": "Against 12 measured cases on GaN and SiC, ten of this method's conduction edges were within about 0.8 eV, as often high as low. MgO's was about 3 eV too low, and that of an oxide of Al and Ti 1.5 eV too high. So a change in the barrier for electrons between insulators was no better than predicting none.", "caveats": ["By our own rule, a cell is partly crystallised if its cations' strongest Bragg peak is over half a perfect crystal's. Glassy ones have 0.15 to 0.4 of it, and some lie between.", "The hybrid's gaps of these glasses can miss those of real films by about 2 eV either way. Silica's is 9.9 eV against a measured 8.9 (Afanas'ev and Stesmans, 2000), and MgO's barriers on GaN are 2.3 eV for holes and 0.1 for electrons, against a measured 1.2 and 2.8 (Supardan and colleagues, 2019)."], "against_photoemission": "This very pair wasn't compared. In the check's La₂O₃ on GaN, the barrier for holes is 0.97 eV below one group's measured value. This design may miss by another amount.", "quench_ps": 13.8, "partly_crystallised": false, "strongest_bragg_peak_of_the_cations": 0.295, "barriers_ev": {"electrons": 1.651, "holes": 0.7}, "r2scan_gap_at_one_k_point_ev": 2.075, "largest_force_left_ev_angstrom": 0.078, "structure_from_learned_potential": {"lattice_angstrom": [[9.567, 5.524, 0.0], [-9.567, 5.524, 0.0], [0.0, 0.0, 46.83]], "sites_fractional": [["Ga", 0.9979, 0.4961, 0.6002], ["Ga", 0.1637, 0.8279, 0.5992], ["Ga", 0.9981, 0.9982, 0.5908], ["Ga", 0.1705, 0.3331, 0.5977], ["Ga", 0.3272, 0.6627, 0.6023], ["Ga", 0.3283, 0.1591, 0.5956], ["Ga", 0.4965, 0.5036, 0.601], ["Ga", 0.6615, 0.83, 0.601], ["Ga", 0.496, 0.9951, 0.5989], ["Ga", 0.6641, 0.3315, 0.5914], ["Ga", 0.8252, 0.6603, 0.6014], ["Ga", 0.8345, 0.1656, 0.601], ["N", 0.1618, 0.6622, 0.5858], ["N", 0.3294, 0.9924, 0.5837], ["N", 0.1645, 0.1639, 0.583], ["N", 0.3342, 0.5019, 0.5852], ["N", 0.4958, 0.8293, 0.5862], ["N", 0.4965, 0.3336, 0.5859], ["N", 0.6652, 0.6654, 0.5861], ["N", 0.8296, 0.9976, 0.5855], ["N", 0.6659, 0.1639, 0.5858], ["N", 0.832, 0.4992, 0.5853], ["N", 0.9942, 0.827, 0.5866], ["N", 0.9995, 0.3307, 0.5858], ["Ga", 0.1672, 0.6658, 0.5442], ["Ga", 0.3329, 0.998, 0.5429], ["Ga", 0.1674, 0.1682, 0.5417], ["Ga", 0.3343, 0.5017, 0.5439], ["Ga", 0.4987, 0.8316, 0.5445], ["Ga", 0.4985, 0.3347, 0.543], ["Ga", 0.6665, 0.6668, 0.5444], ["Ga", 0.8303, 0.9994, 0.5431], ["Ga", 0.6666, 0.1642, 0.5431], ["Ga", 0.8358, 0.5021, 0.543], ["Ga", 0.9996, 0.8304, 0.5433], ["Ga", 1.0, 0.3333, 0.5441], ["N", 0.0, 0.5, 0.53], ["N", 0.1667, 0.8333, 0.53], ["N", 0.0, 0.0, 0.53], ["N", 0.1667, 0.3333, 0.53], ["N", 0.3333, 0.6667, 0.53], ["N", 0.3333, 0.1667, 0.53], ["N", 0.5, 0.5, 0.53], ["N", 0.6667, 0.8333, 0.53], ["N", 0.5, 0.0, 0.53], ["N", 0.6667, 0.3333, 0.53], ["N", 0.8333, 0.6667, 0.53], ["N", 0.8333, 0.1667, 0.53], ["Ga", 0.0, 0.5, 0.4882], ["Ga", 0.1667, 0.8333, 0.4882], ["Ga", 0.0, 0.0, 0.4882], ["Ga", 0.1667, 0.3333, 0.4882], ["Ga", 0.3333, 0.6667, 0.4882], ["Ga", 0.3333, 0.1667, 0.4882], ["Ga", 0.5, 0.5, 0.4882], ["Ga", 0.6667, 0.8333, 0.4882], ["Ga", 0.5, 0.0, 0.4882], ["Ga", 0.6667, 0.3333, 0.4882], ["Ga", 0.8333, 0.6667, 0.4882], ["Ga", 0.8333, 0.1667, 0.4882], ["N", 0.1667, 0.6667, 0.4745], ["N", 0.3333, 1.0, 0.4745], ["N", 0.1667, 0.1667, 0.4745], ["N", 0.3333, 0.5, 0.4745], ["N", 0.5, 0.8333, 0.4745], ["N", 0.5, 0.3333, 0.4745], ["N", 0.6667, 0.6667, 0.4745], ["N", 0.8333, 1.0, 0.4745], ["N", 0.6667, 0.1667, 0.4745], ["N", 0.8333, 0.5, 0.4745], ["N", 0.0, 0.8333, 0.4745], ["N", 1.0, 0.3333, 0.4745], ["Ga", 0.1667, 0.6667, 0.4328], ["Ga", 0.3333, 1.0, 0.4328], ["Ga", 0.1667, 0.1667, 0.4328], ["Ga", 0.3333, 0.5, 0.4328], ["Ga", 0.5, 0.8333, 0.4328], ["Ga", 0.5, 0.3333, 0.4328], ["Ga", 0.6667, 0.6667, 0.4328], ["Ga", 0.8333, 1.0, 0.4328], ["Ga", 0.6667, 0.1667, 0.4328], ["Ga", 0.8333, 0.5, 0.4328], ["Ga", 0.0, 0.8333, 0.4328], ["Ga", 1.0, 0.3333, 0.4328], ["N", 0.0, 0.5, 0.4191], ["N", 0.1667, 0.8333, 0.4191], ["N", 0.0, 0.0, 0.4191], ["N", 0.1667, 0.3333, 0.4191], ["N", 0.3333, 0.6667, 0.4191], ["N", 0.3333, 0.1667, 0.4191], ["N", 0.5, 0.5, 0.4191], ["N", 0.6667, 0.8333, 0.4191], ["N", 0.5, 0.0, 0.4191], ["N", 0.6667, 0.3333, 0.4191], ["N", 0.8333, 0.6667, 0.4191], ["N", 0.8333, 0.1667, 0.4191], ["Ga", 0.0, 0.5, 0.3773], ["Ga", 0.1667, 0.8333, 0.3773], ["Ga", 0.0, 0.0, 0.3773], ["Ga", 0.1667, 0.3333, 0.3773], ["Ga", 0.3333, 0.6667, 0.3773], ["Ga", 0.3333, 0.1667, 0.3773], ["Ga", 0.5, 0.5, 0.3773], ["Ga", 0.6667, 0.8333, 0.3773], ["Ga", 0.5, 0.0, 0.3773], ["Ga", 0.6667, 0.3333, 0.3773], ["Ga", 0.8333, 0.6667, 0.3773], ["Ga", 0.8333, 0.1667, 0.3773], ["N", 0.1667, 0.6667, 0.3636], ["N", 0.3333, 1.0, 0.3636], ["N", 0.1667, 0.1667, 0.3636], ["N", 0.3333, 0.5, 0.3636], ["N", 0.5, 0.8333, 0.3636], ["N", 0.5, 0.3333, 0.3636], ["N", 0.6667, 0.6667, 0.3636], ["N", 0.8333, 1.0, 0.3636], ["N", 0.6667, 0.1667, 0.3636], ["N", 0.8333, 0.5, 0.3636], ["N", 0.0, 0.8333, 0.3636], ["N", 1.0, 0.3333, 0.3636], ["H", 0.3333, 1.0, 0.3419], ["H", 0.1667, 0.1667, 0.3419], ["H", 0.3333, 0.5, 0.3419], ["H", 0.5, 0.8333, 0.3419], ["H", 0.6667, 0.6667, 0.3419], ["H", 0.6667, 0.1667, 0.3419], ["H", 0.8333, 0.5, 0.3419], ["H", 0.0, 0.8333, 0.3419], ["H", 1.0, 0.3333, 0.3419], ["Ga", 0.0061, 0.5066, 0.9974], ["Ga", 0.1773, 0.8371, 0.9972], ["Ga", 0.0041, 0.0053, 0.9984], ["Ga", 0.1682, 0.335, 0.9985], ["Ga", 0.3412, 0.6667, 0.9997], ["Ga", 0.3331, 0.1676, 0.9997], ["Ga", 0.4974, 0.4939, 0.0017], ["Ga", 0.6685, 0.8332, 0.0014], ["Ga", 0.5146, 0.9996, 0.0012], ["Ga", 0.6665, 0.3322, 0.9997], ["Ga", 0.8376, 0.6709, 0.9974], ["Ga", 0.8365, 0.1726, 0.012], ["N", 0.1728, 0.6701, 0.0124], ["N", 0.343, 0.003, 0.0119], ["N", 0.1674, 0.168, 0.0137], ["N", 0.3325, 0.4982, 0.0145], ["N", 0.5037, 0.8317, 0.0152], ["N", 0.5009, 0.3296, 0.0144], ["N", 0.6687, 0.6648, 0.013], ["N", 0.837, 0.0031, 0.0146], ["N", 0.6692, 0.1713, 0.0164], ["N", 0.8364, 0.5023, 0.012], ["N", 0.0071, 0.8376, 0.0114], ["N", 0.0052, 0.3403, 0.0134], ["Ga", 0.1679, 0.6679, 0.0545], ["Ga", 0.3338, 0.0001, 0.0546], ["Ga", 0.1669, 0.167, 0.0551], ["Ga", 0.3334, 0.5002, 0.0556], ["Ga", 0.4998, 0.8326, 0.0562], ["Ga", 0.4998, 0.3324, 0.0557], ["Ga", 0.6672, 0.6656, 0.0551], ["Ga", 0.834, 0.9972, 0.0569], ["Ga", 0.6638, 0.1674, 0.0576], ["Ga", 0.834, 0.5008, 0.0543], ["Ga", 0.0013, 0.8336, 0.0541], ["Ga", 0.005, 0.3386, 0.0564], ["N", 0.0, 0.5, 0.0691], ["N", 0.1667, 0.8333, 0.0691], ["N", 0.0, 0.0, 0.0691], ["N", 0.1667, 0.3333, 0.0691], ["N", 0.3333, 0.6667, 0.0691], ["N", 0.3333, 0.1667, 0.0691], ["N", 0.5, 0.5, 0.0691], ["N", 0.6667, 0.8333, 0.0691], ["N", 0.5, 0.0, 0.0691], ["N", 0.6667, 0.3333, 0.0691], ["N", 0.8333, 0.6667, 0.0691], ["N", 0.8333, 0.1667, 0.0691], ["Ga", 0.0, 0.5, 0.1109], ["Ga", 0.1667, 0.8333, 0.1109], ["Ga", 0.0, 0.0, 0.1109], ["Ga", 0.1667, 0.3333, 0.1109], ["Ga", 0.3333, 0.6667, 0.1109], ["Ga", 0.3333, 0.1667, 0.1109], ["Ga", 0.5, 0.5, 0.1109], ["Ga", 0.6667, 0.8333, 0.1109], ["Ga", 0.5, 0.0, 0.1109], ["Ga", 0.6667, 0.3333, 0.1109], ["Ga", 0.8333, 0.6667, 0.1109], ["Ga", 0.8333, 0.1667, 0.1109], ["N", 0.1667, 0.6667, 0.1246], ["N", 0.3333, 1.0, 0.1246], ["N", 0.1667, 0.1667, 0.1246], ["N", 0.3333, 0.5, 0.1246], ["N", 0.5, 0.8333, 0.1246], ["N", 0.5, 0.3333, 0.1246], ["N", 0.6667, 0.6667, 0.1246], ["N", 0.8333, 1.0, 0.1246], ["N", 0.6667, 0.1667, 0.1246], ["N", 0.8333, 0.5, 0.1246], ["N", 0.0, 0.8333, 0.1246], ["N", 1.0, 0.3333, 0.1246], ["Ga", 0.1667, 0.6667, 0.1664], ["Ga", 0.3333, 1.0, 0.1664], ["Ga", 0.1667, 0.1667, 0.1664], ["Ga", 0.3333, 0.5, 0.1664], ["Ga", 0.5, 0.8333, 0.1664], ["Ga", 0.5, 0.3333, 0.1664], ["Ga", 0.6667, 0.6667, 0.1664], ["Ga", 0.8333, 1.0, 0.1664], ["Ga", 0.6667, 0.1667, 0.1664], ["Ga", 0.8333, 0.5, 0.1664], ["Ga", 0.0, 0.8333, 0.1664], ["Ga", 1.0, 0.3333, 0.1664], ["N", 0.0, 0.5, 0.18], ["N", 0.1667, 0.8333, 0.18], ["N", 0.0, 0.0, 0.18], ["N", 0.1667, 0.3333, 0.18], ["N", 0.3333, 0.6667, 0.18], ["N", 0.3333, 0.1667, 0.18], ["N", 0.5, 0.5, 0.18], ["N", 0.6667, 0.8333, 0.18], ["N", 0.5, 0.0, 0.18], ["N", 0.6667, 0.3333, 0.18], ["N", 0.8333, 0.6667, 0.18], ["N", 0.8333, 0.1667, 0.18], ["Ga", 0.0, 0.5, 0.2218], ["Ga", 0.1667, 0.8333, 0.2218], ["Ga", 0.0, 0.0, 0.2218], ["Ga", 0.1667, 0.3333, 0.2218], ["Ga", 0.3333, 0.6667, 0.2218], ["Ga", 0.3333, 0.1667, 0.2218], ["Ga", 0.5, 0.5, 0.2218], ["Ga", 0.6667, 0.8333, 0.2218], ["Ga", 0.5, 0.0, 0.2218], ["Ga", 0.6667, 0.3333, 0.2218], ["Ga", 0.8333, 0.6667, 0.2218], ["Ga", 0.8333, 0.1667, 0.2218], ["N", 0.1667, 0.6667, 0.2355], ["N", 0.3333, 1.0, 0.2355], ["N", 0.1667, 0.1667, 0.2355], ["N", 0.3333, 0.5, 0.2355], ["N", 0.5, 0.8333, 0.2355], ["N", 0.5, 0.3333, 0.2355], ["N", 0.6667, 0.6667, 0.2355], ["N", 0.8333, 1.0, 0.2355], ["N", 0.6667, 0.1667, 0.2355], ["N", 0.8333, 0.5, 0.2355], ["N", 0.0, 0.8333, 0.2355], ["N", 1.0, 0.3333, 0.2355], ["H", 0.3333, 1.0, 0.2573], ["H", 0.1667, 0.1667, 0.2573], ["H", 0.3333, 0.5, 0.2573], ["H", 0.5, 0.8333, 0.2573], ["H", 0.6667, 0.6667, 0.2573], ["H", 0.6667, 0.1667, 0.2573], ["H", 0.8333, 0.5, 0.2573], ["H", 0.0, 0.8333, 0.2573], ["H", 1.0, 0.3333, 0.2573], ["La", 0.4689, 0.6943, 0.6745], ["O", 0.0199, 0.0839, 0.7967], ["O", 0.2074, 0.8549, 0.9571], ["O", 0.5165, 0.7637, 0.7825], ["O", 0.5699, 0.5553, 0.7554], ["O", 0.8418, 0.6759, 0.9578], ["O", 0.5987, 0.7518, 0.8377], ["La", 0.0534, 0.0429, 0.8524], ["La", 0.5704, 0.973, 0.7403], ["La", 0.1517, 0.9874, 0.7798], ["Al", 0.5037, 0.3819, 0.8947], ["O", 0.0159, 0.6824, 0.904], ["La", 0.3314, 0.2803, 0.6688], ["O", 0.7314, 0.1085, 0.9041], ["O", 0.8486, 0.5337, 0.7126], ["O", 0.8933, 0.3337, 0.816], ["O", 0.3062, 0.1246, 0.6333], ["La", 0.8057, 0.7064, 0.7321], ["O", 0.3496, 0.9556, 0.743], ["La", 0.8078, 0.0688, 0.9457], ["La", 0.2028, 0.6925, 0.7456], ["O", 0.8495, 0.2279, 0.694], ["O", 0.8128, 0.6304, 0.6405], ["O", 0.1102, 0.4995, 0.7106], ["Al", 0.4617, 0.6306, 0.7556], ["O", 0.018, 0.5183, 0.9581], ["O", 0.6055, 0.9525, 0.6917], ["Al", 0.2512, 0.973, 0.7151], ["O", 0.1935, 0.3158, 0.6352], ["O", 0.9875, 0.018, 0.9594], ["O", 0.4705, 0.4596, 0.9631], ["O", 0.1692, 0.331, 0.9595], ["O", 0.9809, 0.4849, 0.639], ["O", 0.1651, 0.8339, 0.639], ["O", 0.6762, 0.6736, 0.6872], ["O", 0.6973, 0.3584, 0.7798], ["O", 0.1712, 0.7752, 0.7888], ["La", 0.4645, 0.0923, 0.938], ["La", 0.4242, 0.4017, 0.8133], ["Al", 0.4494, 0.7248, 0.8181], ["O", 0.0663, 0.1466, 0.684], ["O", 0.5307, 0.2409, 0.8967], ["La", 0.5948, 0.8938, 0.8783], ["O", 0.1751, 0.0236, 0.8898], ["Al", 0.655, 0.5471, 0.6613], ["O", 0.437, 0.7246, 0.7277], ["O", 0.3071, 0.646, 0.6406], ["O", 0.3489, 0.3607, 0.9106], ["O", 0.7459, 0.8295, 0.8992], ["La", 0.7842, 0.9281, 0.8052], ["La", 0.0005, 0.6469, 0.6721], ["O", 0.3616, 0.2304, 0.7817], ["La", 0.5699, 0.6616, 0.9358], ["La", 0.7358, 0.6647, 0.8654], ["O", 0.2262, 0.9741, 0.8281], ["Al", 0.203, 0.4202, 0.7267], ["O", 0.6166, 0.1771, 0.8334], ["O", 0.4954, 0.4376, 0.8595], ["O", 0.5856, 0.0204, 0.9646], ["O", 0.4074, 0.9287, 0.8992], ["La", 0.5152, 0.3125, 0.7455], ["O", 0.3738, 0.6759, 0.9612], ["O", 0.6961, 0.8513, 0.9628], ["Al", 0.7169, 0.2324, 0.8012], ["O", 0.8279, 0.0588, 0.8466], ["La", 0.0496, 0.347, 0.6656], ["O", 0.4152, 0.6649, 0.8978], ["La", 0.6372, 0.1773, 0.6737], ["O", 0.6152, 0.1991, 0.7243], ["O", 0.9174, 0.7616, 0.7748], ["O", 0.5921, 0.3712, 0.6724], ["La", 0.0459, 0.8902, 0.9301], ["O", 0.4776, 0.0066, 0.6375], ["Al", 0.314, 0.3228, 0.9477], ["O", 0.6583, 0.3044, 0.9609], ["O", 0.8953, 0.8258, 0.8348], ["O", 0.3191, 0.4362, 0.6999], ["O", 0.3168, 0.1706, 0.9595], ["O", 0.1066, 0.6766, 0.8422], ["La", 0.8126, 0.9783, 0.6744], ["O", 0.0685, 0.2567, 0.7399], ["La", 0.3986, 0.0639, 0.8639], ["La", 0.8658, 0.3517, 0.7346], ["O", 0.8841, 0.9512, 0.7237], ["O", 0.6516, 0.5286, 0.9084], ["O", 0.3489, 0.0489, 0.6842], ["O", 0.3232, 0.5475, 0.8217], ["O", 0.8397, 0.5085, 0.8582], ["La", 0.9263, 0.5845, 0.8034], ["O", 0.2044, 0.2824, 0.8364], ["O", 0.5042, 0.5112, 0.6404], ["O", 0.0241, 0.4973, 0.7702], ["O", 0.115, 0.8001, 0.7108], ["O", 0.6611, 0.8307, 0.6394], ["La", 0.0824, 0.3275, 0.7944], ["O", 0.1926, 0.0829, 0.7294], ["O", 0.2852, 0.4951, 0.76], ["O", 0.834, 0.1598, 0.6396], ["Al", 0.3175, 0.9868, 0.6491], ["La", 0.2688, 0.4665, 0.8727], ["La", 0.8156, 0.2637, 0.8638], ["O", 0.0549, 0.4639, 0.883], ["Al", 0.0479, 0.107, 0.7209], ["O", 0.7303, 0.1107, 0.7784], ["La", 0.2245, 0.6758, 0.9301], ["Al", 0.0114, 0.5934, 0.8725], ["O", 0.4004, 0.8434, 0.8321], ["La", 0.8166, 0.4856, 0.9337], ["Al", 0.2337, 0.8165, 0.8235]]}, "structure_after_r2scan": {"lattice_angstrom": [[9.567, 5.524, 0.0], [-9.567, 5.524, 0.0], [0.0, 0.0, 46.83]], "sites_fractional": [["Ga", 0.996, 0.4973, 0.6002], ["Ga", 0.1618, 0.8279, 0.5996], ["Ga", 0.9973, 0.9988, 0.5918], ["Ga", 0.1681, 0.3332, 0.598], ["Ga", 0.3253, 0.6626, 0.6025], ["Ga", 0.3263, 0.1598, 0.5959], ["Ga", 0.494, 0.5037, 0.6012], ["Ga", 0.6594, 0.8301, 0.6016], ["Ga", 0.4937, 0.9953, 0.5994], ["Ga", 0.663, 0.332, 0.592], ["Ga", 0.8222, 0.66, 0.6017], ["Ga", 0.8328, 0.1661, 0.6012], ["N", 0.1606, 0.6631, 0.5858], ["N", 0.3275, 0.993, 0.5839], ["N", 0.1628, 0.1645, 0.583], ["N", 0.332, 0.5018, 0.5852], ["N", 0.4942, 0.83, 0.5863], ["N", 0.4951, 0.3337, 0.5859], ["N", 0.6628, 0.6655, 0.5861], ["N", 0.8286, 0.9977, 0.5858], ["N", 0.6638, 0.164, 0.5858], ["N", 0.8301, 0.4999, 0.5852], ["N", 0.9923, 0.8269, 0.5867], ["N", 0.9977, 0.3317, 0.5858], ["Ga", 0.1671, 0.666, 0.5445], ["Ga", 0.3327, 0.9979, 0.5432], ["Ga", 0.1669, 0.168, 0.542], ["Ga", 0.3339, 0.5017, 0.5442], ["Ga", 0.4984, 0.8317, 0.5448], ["Ga", 0.4983, 0.3348, 0.5433], ["Ga", 0.6661, 0.6668, 0.5447], ["Ga", 0.8303, 0.9993, 0.5436], ["Ga", 0.6662, 0.1643, 0.5434], ["Ga", 0.8354, 0.5021, 0.5433], ["Ga", 0.9993, 0.8305, 0.5437], ["Ga", 0.9998, 0.3335, 0.5444], ["N", 0.0, 0.5, 0.53], ["N", 0.1667, 0.8333, 0.53], ["N", 0.0, 0.0, 0.53], ["N", 0.1667, 0.3333, 0.53], ["N", 0.3333, 0.6667, 0.53], ["N", 0.3333, 0.1667, 0.53], ["N", 0.5, 0.5, 0.53], ["N", 0.6667, 0.8333, 0.53], ["N", 0.5, 0.0, 0.53], ["N", 0.6667, 0.3333, 0.53], ["N", 0.8333, 0.6667, 0.53], ["N", 0.8333, 0.1667, 0.53], ["Ga", 0.0, 0.5, 0.4882], ["Ga", 0.1667, 0.8333, 0.4882], ["Ga", 0.0, 0.0, 0.4882], ["Ga", 0.1667, 0.3333, 0.4882], ["Ga", 0.3333, 0.6667, 0.4882], ["Ga", 0.3333, 0.1667, 0.4882], ["Ga", 0.5, 0.5, 0.4882], ["Ga", 0.6667, 0.8333, 0.4882], ["Ga", 0.5, 0.0, 0.4882], ["Ga", 0.6667, 0.3333, 0.4882], ["Ga", 0.8333, 0.6667, 0.4882], ["Ga", 0.8333, 0.1667, 0.4882], ["N", 0.1667, 0.6667, 0.4745], ["N", 0.3333, 1.0, 0.4745], ["N", 0.1667, 0.1667, 0.4745], ["N", 0.3333, 0.5, 0.4745], ["N", 0.5, 0.8333, 0.4745], ["N", 0.5, 0.3333, 0.4745], ["N", 0.6667, 0.6667, 0.4745], ["N", 0.8333, 1.0, 0.4745], ["N", 0.6667, 0.1667, 0.4745], ["N", 0.8333, 0.5, 0.4745], ["N", 0.0, 0.8333, 0.4745], ["N", 1.0, 0.3333, 0.4745], ["Ga", 0.1667, 0.6667, 0.4328], ["Ga", 0.3333, 1.0, 0.4328], ["Ga", 0.1667, 0.1667, 0.4328], ["Ga", 0.3333, 0.5, 0.4328], ["Ga", 0.5, 0.8333, 0.4328], ["Ga", 0.5, 0.3333, 0.4328], ["Ga", 0.6667, 0.6667, 0.4328], ["Ga", 0.8333, 1.0, 0.4328], ["Ga", 0.6667, 0.1667, 0.4328], ["Ga", 0.8333, 0.5, 0.4328], ["Ga", 0.0, 0.8333, 0.4328], ["Ga", 1.0, 0.3333, 0.4328], ["N", 0.0, 0.5, 0.4191], ["N", 0.1667, 0.8333, 0.4191], ["N", 0.0, 0.0, 0.4191], ["N", 0.1667, 0.3333, 0.4191], ["N", 0.3333, 0.6667, 0.4191], ["N", 0.3333, 0.1667, 0.4191], ["N", 0.5, 0.5, 0.4191], ["N", 0.6667, 0.8333, 0.4191], ["N", 0.5, 0.0, 0.4191], ["N", 0.6667, 0.3333, 0.4191], ["N", 0.8333, 0.6667, 0.4191], ["N", 0.8333, 0.1667, 0.4191], ["Ga", 0.0, 0.5, 0.3773], ["Ga", 0.1667, 0.8333, 0.3773], ["Ga", 0.0, 0.0, 0.3773], ["Ga", 0.1667, 0.3333, 0.3773], ["Ga", 0.3333, 0.6667, 0.3773], ["Ga", 0.3333, 0.1667, 0.3773], ["Ga", 0.5, 0.5, 0.3773], ["Ga", 0.6667, 0.8333, 0.3773], ["Ga", 0.5, 0.0, 0.3773], ["Ga", 0.6667, 0.3333, 0.3773], ["Ga", 0.8333, 0.6667, 0.3773], ["Ga", 0.8333, 0.1667, 0.3773], ["N", 0.1667, 0.6667, 0.3636], ["N", 0.3333, 1.0, 0.3636], ["N", 0.1667, 0.1667, 0.3636], ["N", 0.3333, 0.5, 0.3636], ["N", 0.5, 0.8333, 0.3636], ["N", 0.5, 0.3333, 0.3636], ["N", 0.6667, 0.6667, 0.3636], ["N", 0.8333, 1.0, 0.3636], ["N", 0.6667, 0.1667, 0.3636], ["N", 0.8333, 0.5, 0.3636], ["N", 0.0, 0.8333, 0.3636], ["N", 1.0, 0.3333, 0.3636], ["H", 0.3333, 1.0, 0.3419], ["H", 0.1667, 0.1667, 0.3419], ["H", 0.3333, 0.5, 0.3419], ["H", 0.5, 0.8333, 0.3419], ["H", 0.6667, 0.6667, 0.3419], ["H", 0.6667, 0.1667, 0.3419], ["H", 0.8333, 0.5, 0.3419], ["H", 0.0, 0.8333, 0.3419], ["H", 1.0, 0.3333, 0.3419], ["Ga", 0.0047, 0.5069, 0.9974], ["Ga", 0.1777, 0.8381, 0.998], ["Ga", 0.0041, 0.0062, 0.9985], ["Ga", 0.1703, 0.3362, 0.9982], ["Ga", 0.3394, 0.6674, 0.0001], ["Ga", 0.335, 0.1679, 0.9987], ["Ga", 0.4997, 0.4961, 0.0017], ["Ga", 0.668, 0.8321, 0.0019], ["Ga", 0.5161, 0.0012, 0.0005], ["Ga", 0.6695, 0.3365, 1.0], ["Ga", 0.8403, 0.6749, 0.9982], ["Ga", 0.8352, 0.1716, 0.0093], ["N", 0.1716, 0.67, 0.0129], ["N", 0.3452, 0.005, 0.012], ["N", 0.1699, 0.1691, 0.0134], ["N", 0.3341, 0.4999, 0.0145], ["N", 0.5036, 0.8331, 0.0152], ["N", 0.5012, 0.3303, 0.0143], ["N", 0.6699, 0.6652, 0.0138], ["N", 0.8367, 0.0033, 0.0144], ["N", 0.6704, 0.1733, 0.0161], ["N", 0.8379, 0.5051, 0.0127], ["N", 0.0094, 0.8411, 0.0124], ["N", 0.005, 0.3394, 0.0129], ["Ga", 0.1675, 0.6677, 0.0546], ["Ga", 0.3346, 0.0009, 0.0543], ["Ga", 0.1674, 0.1671, 0.0547], ["Ga", 0.3334, 0.5002, 0.0554], ["Ga", 0.4997, 0.8328, 0.0559], ["Ga", 0.4997, 0.3323, 0.0554], ["Ga", 0.6674, 0.6655, 0.0553], ["Ga", 0.8342, 0.9984, 0.0564], ["Ga", 0.6646, 0.1676, 0.057], ["Ga", 0.8342, 0.5011, 0.0544], ["Ga", 0.0016, 0.8341, 0.0543], ["Ga", 0.0041, 0.3377, 0.0557], ["N", 0.0, 0.5, 0.0691], ["N", 0.1667, 0.8333, 0.0691], ["N", 0.0, 0.0, 0.0691], ["N", 0.1667, 0.3333, 0.0691], ["N", 0.3333, 0.6667, 0.0691], ["N", 0.3333, 0.1667, 0.0691], ["N", 0.5, 0.5, 0.0691], ["N", 0.6667, 0.8333, 0.0691], ["N", 0.5, 0.0, 0.0691], ["N", 0.6667, 0.3333, 0.0691], ["N", 0.8333, 0.6667, 0.0691], ["N", 0.8333, 0.1667, 0.0691], ["Ga", 0.0, 0.5, 0.1109], ["Ga", 0.1667, 0.8333, 0.1109], ["Ga", 0.0, 0.0, 0.1109], ["Ga", 0.1667, 0.3333, 0.1109], ["Ga", 0.3333, 0.6667, 0.1109], ["Ga", 0.3333, 0.1667, 0.1109], ["Ga", 0.5, 0.5, 0.1109], ["Ga", 0.6667, 0.8333, 0.1109], ["Ga", 0.5, 0.0, 0.1109], ["Ga", 0.6667, 0.3333, 0.1109], ["Ga", 0.8333, 0.6667, 0.1109], ["Ga", 0.8333, 0.1667, 0.1109], ["N", 0.1667, 0.6667, 0.1246], ["N", 0.3333, 1.0, 0.1246], ["N", 0.1667, 0.1667, 0.1246], ["N", 0.3333, 0.5, 0.1246], ["N", 0.5, 0.8333, 0.1246], ["N", 0.5, 0.3333, 0.1246], ["N", 0.6667, 0.6667, 0.1246], ["N", 0.8333, 1.0, 0.1246], ["N", 0.6667, 0.1667, 0.1246], ["N", 0.8333, 0.5, 0.1246], ["N", 0.0, 0.8333, 0.1246], ["N", 1.0, 0.3333, 0.1246], ["Ga", 0.1667, 0.6667, 0.1664], ["Ga", 0.3333, 1.0, 0.1664], ["Ga", 0.1667, 0.1667, 0.1664], ["Ga", 0.3333, 0.5, 0.1664], ["Ga", 0.5, 0.8333, 0.1664], ["Ga", 0.5, 0.3333, 0.1664], ["Ga", 0.6667, 0.6667, 0.1664], ["Ga", 0.8333, 1.0, 0.1664], ["Ga", 0.6667, 0.1667, 0.1664], ["Ga", 0.8333, 0.5, 0.1664], ["Ga", 0.0, 0.8333, 0.1664], ["Ga", 1.0, 0.3333, 0.1664], ["N", 0.0, 0.5, 0.18], ["N", 0.1667, 0.8333, 0.18], ["N", 0.0, 0.0, 0.18], ["N", 0.1667, 0.3333, 0.18], ["N", 0.3333, 0.6667, 0.18], ["N", 0.3333, 0.1667, 0.18], ["N", 0.5, 0.5, 0.18], ["N", 0.6667, 0.8333, 0.18], ["N", 0.5, 0.0, 0.18], ["N", 0.6667, 0.3333, 0.18], ["N", 0.8333, 0.6667, 0.18], ["N", 0.8333, 0.1667, 0.18], ["Ga", 0.0, 0.5, 0.2218], ["Ga", 0.1667, 0.8333, 0.2218], ["Ga", 0.0, 0.0, 0.2218], ["Ga", 0.1667, 0.3333, 0.2218], ["Ga", 0.3333, 0.6667, 0.2218], ["Ga", 0.3333, 0.1667, 0.2218], ["Ga", 0.5, 0.5, 0.2218], ["Ga", 0.6667, 0.8333, 0.2218], ["Ga", 0.5, 0.0, 0.2218], ["Ga", 0.6667, 0.3333, 0.2218], ["Ga", 0.8333, 0.6667, 0.2218], ["Ga", 0.8333, 0.1667, 0.2218], ["N", 0.1667, 0.6667, 0.2355], ["N", 0.3333, 1.0, 0.2355], ["N", 0.1667, 0.1667, 0.2355], ["N", 0.3333, 0.5, 0.2355], ["N", 0.5, 0.8333, 0.2355], ["N", 0.5, 0.3333, 0.2355], ["N", 0.6667, 0.6667, 0.2355], ["N", 0.8333, 1.0, 0.2355], ["N", 0.6667, 0.1667, 0.2355], ["N", 0.8333, 0.5, 0.2355], ["N", 0.0, 0.8333, 0.2355], ["N", 1.0, 0.3333, 0.2355], ["H", 0.3333, 1.0, 0.2573], ["H", 0.1667, 0.1667, 0.2573], ["H", 0.3333, 0.5, 0.2573], ["H", 0.5, 0.8333, 0.2573], ["H", 0.6667, 0.6667, 0.2573], ["H", 0.6667, 0.1667, 0.2573], ["H", 0.8333, 0.5, 0.2573], ["H", 0.0, 0.8333, 0.2573], ["H", 1.0, 0.3333, 0.2573], ["La", 0.4625, 0.7007, 0.6755], ["O", 0.011, 0.0966, 0.7966], ["O", 0.2105, 0.8561, 0.9587], ["O", 0.5069, 0.7786, 0.7821], ["O", 0.5602, 0.5696, 0.7569], ["O", 0.8568, 0.6897, 0.9594], ["O", 0.5887, 0.7667, 0.8374], ["La", 0.0437, 0.0619, 0.8505], ["La", 0.5553, 0.9815, 0.7409], ["La", 0.1462, 0.9972, 0.7794], ["Al", 0.5111, 0.4054, 0.8934], ["O", 0.021, 0.7045, 0.9046], ["La", 0.323, 0.2835, 0.6693], ["O", 0.7043, 0.1209, 0.905], ["O", 0.8467, 0.5451, 0.7134], ["O", 0.8829, 0.3479, 0.8169], ["O", 0.2973, 0.1265, 0.6334], ["La", 0.7985, 0.7155, 0.7322], ["O", 0.3333, 0.9639, 0.7434], ["La", 0.7976, 0.037, 0.9396], ["La", 0.1842, 0.701, 0.745], ["O", 0.8419, 0.2348, 0.694], ["O", 0.8048, 0.6307, 0.6407], ["O", 0.1026, 0.5094, 0.7097], ["Al", 0.4501, 0.6429, 0.7557], ["O", 0.0136, 0.5194, 0.9584], ["O", 0.5979, 0.9579, 0.6925], ["Al", 0.2431, 0.9853, 0.7146], ["O", 0.1867, 0.3175, 0.6355], ["O", 0.9891, 0.0202, 0.9597], ["O", 0.4753, 0.4641, 0.9632], ["O", 0.1771, 0.3338, 0.9596], ["O", 0.9739, 0.4886, 0.6387], ["O", 0.1614, 0.8366, 0.6393], ["O", 0.6674, 0.6764, 0.6875], ["O", 0.6896, 0.3734, 0.7801], ["O", 0.1704, 0.785, 0.7896], ["La", 0.4985, 0.1166, 0.9354], ["La", 0.4237, 0.4234, 0.8119], ["Al", 0.4394, 0.7385, 0.8175], ["O", 0.0578, 0.1512, 0.6838], ["O", 0.547, 0.2699, 0.8949], ["La", 0.5704, 0.9084, 0.8764], ["O", 0.1693, 0.0545, 0.8886], ["Al", 0.6468, 0.5505, 0.6616], ["O", 0.4209, 0.7322, 0.7276], ["O", 0.3046, 0.6493, 0.6407], ["O", 0.3568, 0.3796, 0.9105], ["O", 0.7257, 0.8559, 0.9019], ["La", 0.7723, 0.9495, 0.8052], ["La", 0.9922, 0.6511, 0.6727], ["O", 0.355, 0.2439, 0.782], ["La", 0.545, 0.6621, 0.9346], ["La", 0.732, 0.6904, 0.8655], ["O", 0.2158, 0.9854, 0.828], ["Al", 0.1959, 0.4321, 0.7265], ["O", 0.6054, 0.1905, 0.8332], ["O", 0.4975, 0.4586, 0.8585], ["O", 0.5962, 0.0255, 0.9646], ["O", 0.3945, 0.9541, 0.8973], ["La", 0.5078, 0.3251, 0.7455], ["O", 0.3625, 0.6749, 0.9616], ["O", 0.6869, 0.836, 0.9637], ["Al", 0.7088, 0.2481, 0.8015], ["O", 0.819, 0.0756, 0.8474], ["La", 0.0438, 0.3538, 0.6656], ["O", 0.3973, 0.6776, 0.8972], ["La", 0.6295, 0.1841, 0.6742], ["O", 0.6057, 0.2069, 0.7246], ["O", 0.9247, 0.7683, 0.7727], ["O", 0.5833, 0.3763, 0.6736], ["La", 0.0811, 0.9212, 0.9303], ["O", 0.4731, 0.0124, 0.6376], ["Al", 0.321, 0.3273, 0.947], ["O", 0.6689, 0.3216, 0.9612], ["O", 0.8837, 0.8397, 0.8331], ["O", 0.3099, 0.4431, 0.6997], ["O", 0.3234, 0.1722, 0.9581], ["O", 0.1008, 0.6919, 0.8431], ["La", 0.8057, 0.9867, 0.675], ["O", 0.0608, 0.2683, 0.7394], ["La", 0.3872, 0.0946, 0.863], ["La", 0.8564, 0.3569, 0.735], ["O", 0.8805, 0.9612, 0.7246], ["O", 0.6529, 0.5541, 0.908], ["O", 0.3448, 0.0571, 0.6841], ["O", 0.3131, 0.562, 0.8215], ["O", 0.8335, 0.5289, 0.8606], ["La", 0.9231, 0.5978, 0.8038], ["O", 0.2024, 0.2972, 0.8363], ["O", 0.4976, 0.5125, 0.6403], ["O", 0.0152, 0.5049, 0.7703], ["O", 0.1051, 0.8151, 0.7091], ["O", 0.6587, 0.8342, 0.6397], ["La", 0.0755, 0.3408, 0.7943], ["O", 0.1917, 0.1012, 0.7287], ["O", 0.2751, 0.5058, 0.76], ["O", 0.83, 0.1636, 0.6396], ["Al", 0.3122, 0.9912, 0.6492], ["La", 0.2595, 0.4762, 0.8716], ["La", 0.7973, 0.2814, 0.8651], ["O", 0.0482, 0.4793, 0.8845], ["Al", 0.0425, 0.1183, 0.7209], ["O", 0.7201, 0.1247, 0.7787], ["La", 0.2106, 0.6738, 0.9302], ["Al", 0.0072, 0.6101, 0.8732], ["O", 0.3951, 0.8581, 0.8327], ["La", 0.8186, 0.5084, 0.9333], ["Al", 0.2282, 0.8305, 0.8243]]}, "definitions": "The barrier for holes is the channel's valence edge less the insulator's, and that for electrons is the insulator's conduction edge less the channel's. By our own rule, the glass's valence edge passes over one filled level for every 20 anions, which in oxides usually puts it 0.2 to 0.7 eV under the highest, and with nitrogen can put it further. Its conduction edge passes over up to as many empty levels that are spread over fewer than ten atoms.", "run_times": ["r²SCAN and HSE06 on the channel's crystal (4 atoms): 11 s on 16 vCPUs (Intel Xeon).", "melt, quench and vibrations of the glass with PET-MAD, 6 runs (100 atoms): 1,392 to 1,941 s each on 4 vCPUs (AMD EPYC).", "r²SCAN relaxation of the glass in the DFT code, 6 runs (100 atoms): 110 to 1,092 s each on 16 vCPUs (AMD EPYC, Intel Xeon).", "levels of the glass in the DFT code, once with HSE06 and twice with dielectric-dependent PBE0, 6 runs (100 atoms): 223 to 820 s each on 16 vCPUs (AMD EPYC, Intel Xeon).", "melt and quench of the insulator on the channel with PET-MAD, 10 runs (277 atoms): 650 to 2,382 s each on 16 vCPUs (AMD EPYC, Intel Xeon).", "r²SCAN relaxation of the stack in the DFT code, 10 runs (367 atoms): 335 to 1,178 s each on 16 vCPUs (AMD EPYC, Intel Xeon)."]}